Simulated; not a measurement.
{"formula": "Sr2GeO4", "space_group": "I4/mmm", "property": "orbital make-up of the electronic states", "method": {"name": "r²SCAN, with Löwdin's projections of the states", "program": "our DFT code", "known_error": "In our tests on 61 crystals, our DFT code and VASP agreed within 0.05 eV on a centre and 1 point on a share nine times in ten, but another choice of orbitals often changes a share by 10 to 60% of itself, and typically moves a centre by 0.1 eV, or by 0.3 for an early metal's d and 0.7 for a metal's p."}, "notes": ["Our DFT code projects the states on free atoms' orbitals, made orthogonal by Löwdin's method, and our own script averages over energy, so counts and shares are approximate.", "A shell's centre is the mean energy of the middle 80% of its filled states, over all its element's atoms, and its marks are the means around their 10% and 90% points. Its count includes its share of the bonds, so a formally empty shell has one too.", "What a shell has below the lowest energy that is counted, as in the 2s bands of N, O and F, is left out, so its count can be short.", "Energies are from the valence-band top, and states are counted down to −12 eV, or −17 for Ge 4s. A shell may have gaps between its marks, so its centre is a mean and needn't be a level. Weight in a distant band can pull a mark far out, and the centre too.", "The shares of the highest filled and the lowest empty state are means over any states that are degenerate with them. Those within 0.3 eV can differ, since a flatter band nearby can outweigh that state.", "The empty d shell of Sr is projected on for the shares, and not for the counts.", "The d shell of Sr is wide enough to take in part of the neighbours' states, so its weight in the filled states can be too high.", "The remaining notes are on the crystal's structure and ground state.", "The gap in r²SCAN is typically 20 to 30% too narrow, by our tests."], "caution": "Some of these results are doubtful; see the notes after them.", "values": {"filled_shells": {"Ge 4s": {"electrons_per_atom": 0.6, "centre_eV": -7.54, "lower_mark_eV": -10.0, "upper_mark_eV": -4.1}, "Ge 4p": {"electrons_per_atom": 0.9, "centre_eV": -4.43, "lower_mark_eV": -6.8, "upper_mark_eV": -2.4}, "O 2p": {"electrons_per_atom": 5.2, "centre_eV": -1.82, "lower_mark_eV": -4.8, "upper_mark_eV": -0.4}}, "shares_within_0.3_eV_of_the_valence_band_top_percent": {"O 2p": 95, "Sr 4d": 3, "the rest": 2}, "shares_within_0.3_eV_of_the_conduction_band_bottom_percent": {"Ge 4s": 33, "O 2p": 23, "Sr 4d": 2, "the rest": 42}, "shares_of_the_highest_filled_state_percent": {"O 2p": 98, "Sr 4d": 1, "the rest": 1}, "shares_of_the_lowest_empty_state_percent": {"Ge 4s": 31, "O 2p": 20, "Sr 4d": 2, "the rest": 47}}, "structure": {"cell": {"a": 3.835, "c": 12.348}, "sites": [["Sr", "4e", 0, 0, 0.3557], ["Ge", "2a", 0, 0, 0], ["O", "4c", 0, 0.5, 0], ["O", "4e", 0, 0, 0.1536]], "relaxed_in": "r²SCAN", "starting_structure": "a calculated one from the Open Quantum Materials Database"}, "ground_state": {"method": "r²SCAN", "program": "our DFT code", "energy_above_hull_meV_per_atom": 75, "magnetic_order": "none"}, "notes_on_the_results": {"notes": ["The rest of the states lies in shells that aren't named, such as most elements' outer s, or in no orbital, as between the atoms. At the conduction-band bottom it is so large that the named shells are a poor description. Most metals' empty p shells aren't projected on, so their neighbours' counts and shares take in part of that weight.", "The remaining notes are on the crystal's structure and ground state.", "The crystal lies 75 meV per atom above another structure of this formula, one from the Materials Project in space group Pna2_1."]}, "run_times": {"this_property": ["Our DFT code, r²SCAN single point with density of states, 2 runs (7 atoms, 7×7×7 k-mesh, 15×15×15 k-mesh for the density of states): 8 to 9 s each on 16 vCPUs (AMD EPYC).", "Of these, the runs added for the analysis of the shells (methods run: r²SCAN) used 2.4 vCPU-minutes.", "Of these, the runs added for the analysis of the band edges (methods run: r²SCAN) used 2.1 vCPU-minutes.", "A calculation may also rest on runs that weren't added for it."]}}